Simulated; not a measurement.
{"formula": "VMoTe4", "space_group": "P-6m2", "property": "electric field gradients and quadrupole couplings", "method": {"name": "r²SCAN+rVV10", "program": "dft", "known_error": "In our tests on 74 crystals, none a known magnet or with a U, 83 quadrupole couplings lay typically 10% from the measured ones, but small ones can be far off, and in four salts with nearly degenerate d orbitals Fe's Mössbauer splittings were mostly 1.6 to 3 times too large."}, "notes": ["The gradients are for atoms at rest. Vzz is the tensor's principal value of largest size. A coupling is the size of eQVzz/h, for the isotope's tabulated quadrupole moment Q (Stone, IAEA, INDC(NDS)-0833, 2021). A site's number counts its element's sites in the structure's order.", "Spin–orbit coupling is left out, which can move the gradients at and beside Te. In our tests it moved some heavy elements' by next to nothing, and Bi's in Bi₂Se₃ by over half.", "The gradients are those of the magnetic state, whose order, uneven filling of the orbitals or slight distortion can give a site a gradient or an asymmetry that the structure's symmetry forbids. Where it makes a site's atoms differ, the largest is given. An NQR line leaves out the hyperfine field of that order, which would split it.", "The remaining notes are on the crystal's structure and ground state.", "r²SCAN+rVV10 can choose the wrong magnetic order, or give one to a crystal that really has none."], "caution": "The crystal's structure or ground state is in some doubt; see the notes after the results.", "structure": {"cell": {"a": 3.571, "c": 14.067}, "sites": [["V", "1a", 0, 0, 0], ["Mo", "1d", "1/3", "2/3", 0.5], ["Te", "2g", 0, 0, 0.3732], ["Te", "2h", "1/3", "2/3", 0.1239]], "relaxed_in": "r²SCAN+rVV10", "starting_structure": "a calculated one from the Open Quantum Materials Database"}, "values": {"sites": {"V": {"Vzz_1e21_V_per_m2": -4.9, "asymmetry": 0.0, "Vzz_axis": "along c", "isotope": "51V", "quadrupole_coupling_size_MHz": 6.16, "highest_NQR_line_MHz": 1.32}, "Mo": {"Vzz_1e21_V_per_m2": -7.61, "asymmetry": 0.0, "isotope": "95Mo", "quadrupole_coupling_size_MHz": 4.05, "highest_NQR_line_MHz": 1.21}, "Te1": {"Vzz_1e21_V_per_m2": -19.4, "asymmetry": 0.0}, "Te2": {"Vzz_1e21_V_per_m2": -17.0, "asymmetry": 0.0}}}, "ground_state": {"method": "r²SCAN+rVV10", "program": "dft", "energy_above_hull_meV_per_atom": 70, "magnetic_order": "ferromagnetic", "kind_of_order_is_decided_in_this_method": false}, "notes_on_the_results": {"notes": ["By Löwdin's projections, V's d orbitals hold 3.94 electrons, and dxy + dx²−y² − (dxz + dyz)/2 − dz² is −0.13, with z along the axis of Vzz. These counts move charge from anions to cations, so they compare only between sites with like neighbours, and to about 0.03 electron. A positive imbalance makes Vzz more positive, but uneven p orbitals, which aren't counted, often outweigh it.", "The remaining notes are on the crystal's structure and ground state.", "The magnetic order is undecided, since the lowest states are too close to rank with confidence.", "Calculated moments can open a gap as narrow as this crystal's in one that is really a metal, as r²SCAN's do in TaSe₂, though a real gap may also be wider."]}, "run_times": {"this_property": ["r²SCAN+rVV10 single point with electric field gradients (6 atoms, 484 k-points, spin-polarised): 63 s on 4 vCPUs (AMD EPYC).", "r²SCAN+rVV10 single point (6 atoms, 484 k-points, spin-polarised): 82 s on 4 vCPUs (AMD EPYC).", "Together these used 9.7 vCPU-minutes."]}}